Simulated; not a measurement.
{"material": "amorphous SiO₂/largely crystalline HfO₂ with an oxide layer of 50% Po and 50% Ti", "family": "dipole layers between amorphous silica and largely crystalline hafnia", "design": {"dopant": "Po", "codopant": "Ti", "share": 50}, "added_cations_1e14_per_cm2": {"Po": 3.63, "Ti": 3.63}, "method": "Learned potentials made this structure. NEP89 quenched the two films, and PET-MAD relaxed them, and then, with every mass set to 25 u, melted the middle of the stack at 5000 K, held it at 3200 K for 4.5 ps, cooled it to 1400 K in 9 ps and then to 100 K, and relaxed it. r²SCAN at 500 eV (PAW, Γ point, dipole correction) then relaxed it for up to 12 steps, towards 0.12 eV/Å. Atoms tagged 0 stayed where the potentials put them, and those tagged 2 moved as one body. The undoped stacks' and crystalline oxides' values were calculated beforehand in the DFT code, with the same PAW files. A threshold shift is the vacuum step of a blank, which is the same stack with a layer of HfO₂, less this stack's.", "check_against_measurements": "This method missed its check: for six elements, differences between mean shifts were 0.32 V off, where 0.25 was allowed and predicting no change gives 0.44. That supports a large change's direction, and not its size. The other quantities are unchecked. No measured shift was compared for Po. Measured with Ti alone, in other stacks: about +0.25 V for 1 nm of its oxide (Maeng et al., Applied Physics Letters 96, 082905, 2010).", "limits": "There is no silicon channel, gate metal or fixed charge, and the layer was put at the interface by hand. The potentials have no explicit long-range electrostatics. PET-MAD's energies favour large dipoles more than r²SCAN's do, so it probably exaggerates differences between layers. The slab's free faces can set its gap. The melt's height is fixed by an assumed volume for each oxide, which the added thickness mostly repeats.", "note": "This is one small glass. Its step scatters from glass to glass by 0.6 to 1.2 V, depending on the layer, so only the mean of many is a prediction. A state's shares are as the DFT code divides it among the atoms, and another division would give other shares.", "zero_of_the_shifts": "The blank only adds HfO₂ to HfO₂, which should shift nothing, yet its vacuum step lies 0.26 ± 0.05 V from that of the stack with no layer, for an unknown cause. So the zero of these shifts is unsure by about that much, and those from the blank were mostly more negative than the measured ones.", "threshold_shift_of_all_cells_V": {"mean": -0.823, "standard_error": 0.069, "cells": 125, "mean_from_the_stack_with_no_layer": -0.55}, "r2SCAN": {"vacuum_step_hafnia_less_silica_eV": -0.492, "slab_gap_eV": 2.914, "highest_filled_state_shares": {"Si": 0.0, "O": 0.95, "Hf": 0.05, "Po": 0.0, "Ti": 0.0}, "lowest_empty_state_shares": {"Si": 0.03, "O": 0.34, "Hf": 0.0, "Po": 0.32, "Ti": 0.31}, "threshold_shift_V": -0.774, "largest_force_left_eV_per_angstrom": 0.199, "dopants": {"Po": {"effective_coordination_number": 3.43, "oxygen_bond_angstrom": 2.077, "share_of_its_oxygens_on_Si": 0.5, "share_of_its_oxygens_on_Hf": 0.17}, "Ti": {"effective_coordination_number": 4.31, "oxygen_bond_angstrom": 1.862, "share_of_its_oxygens_on_Si": 0.5, "share_of_its_oxygens_on_Hf": 0.31}}, "Si_O_Si_bridges": 40, "oxygens_on_one_Si": 16, "O_O_bonds": 0}, "structure_from_the_learned_potentials": {"cell_angstrom": [10.5, 10.5, 29.0], "elements": "Si O Si O O O O O O Si O O Si O O O Si O O O Si O O O Si O O O O O Si O Si Si Si Si Si Si O O O O O Si Si O O O Si O O Si O Si Si O O Si O Si O O O O Si O O O O O Si O O O O Hf O O O O Hf O O Hf O Hf Hf O O O O O Hf O Hf O Hf O Hf Hf Hf O Hf O Hf O Hf O Hf O O Hf O O Hf O Hf O O O O O O Hf Hf Hf Hf O O O O Hf O O O O O O O O O Hf O O O O O O O O O Po Po O Ti O Ti O Ti Po Po O O O O O Ti O", "tags": "110101100111101110000000111110101111000111001001001010011001101110010001122221121222121211112112111212122211222112112211121112211222222211112212111111111111111111111111", "positions_angstrom": [[8.98, 1.813, 11.544], [8.391, 1.74, 13.061], [9.562, 9.841, 6.386], [9.375, 6.565, 12.643], [8.583, 8.67, 5.778], [9.924, 3.124, 11.438], [1.058, 7.57, 16.404], [3.155, 3.699, 7.941], [9.185, 4.072, 5.682], [2.63, 5.214, 13.034], [3.681, 0.224, 9.734], [1.088, 10.161, 9.56], [7.966, 8.11, 9.537], [2.905, 9.26, 7.674], [4.158, 4.718, 12.715], [5.604, 3.195, 9.678], [2.581, 9.596, 9.24], [1.441, 1.63, 7.377], [7.373, 2.01, 5.861], [2.531, 6.176, 7.391], [7.741, 3.559, 6.312], [5.068, 5.57, 7.671], [2.299, 7.861, 5.451], [6.284, 1.317, 8.132], [2.801, 2.188, 15.661], [1.366, 3.131, 9.728], [9.009, 9.347, 9.48], [2.309, 5.539, 14.587], [9.351, 9.372, 18.226], [8.574, 0.166, 7.403], [5.993, 7.492, 11.791], [7.752, 3.458, 7.968], [3.26, 6.889, 10.701], [6.964, 2.506, 9.063], [5.605, 5.144, 13.375], [7.022, 9.946, 14.819], [7.122, 0.737, 6.876], [2.515, 6.272, 5.774], [0.587, 4.054, 7.397], [1.27, 2.661, 16.055], [3.456, 2.37, 14.138], [3.228, 5.529, 9.77], [2.121, 0.061, 5.473], [1.067, 1.28, 5.808], [9.9, 6.761, 11.132], [4.037, 5.784, 5.297], [10.129, 0.573, 5.474], [2.614, 8.181, 10.003], [3.575, 5.255, 8.226], [0.416, 9.106, 6.898], [9.416, 4.077, 14.746], [7.108, 8.424, 6.477], [0.34, 5.513, 10.645], [5.492, 5.781, 6.111], [1.964, 9.177, 6.348], [7.01, 8.334, 10.832], [4.813, 7.2, 10.739], [1.657, 3.068, 8.113], [7.347, 8.009, 8.037], [0.703, 3.984, 11.018], [8.802, 6.774, 9.924], [6.373, 9.893, 6.318], [2.519, 6.575, 12.107], [1.738, 4.051, 12.271], [10.279, 9.689, 10.405], [0.985, 2.749, 5.099], [1.237, 5.369, 5.226], [7.888, 1.992, 10.302], [6.233, 7.219, 5.845], [6.572, 4.59, 5.785], [0.334, 4.105, 5.796], [0.648, 4.253, 19.722], [4.032, 4.34, 19.651], [2.425, 8.164, 22.081], [0.662, 3.23, 23.896], [4.174, 7.05, 22.367], [5.92, 5.644, 21.882], [7.69, 9.536, 20.155], [4.0, 9.551, 19.673], [7.678, 0.423, 23.832], [5.872, 0.104, 19.772], [4.17, 3.234, 23.894], [0.669, 0.421, 23.838], [4.168, 1.799, 22.369], [7.778, 2.723, 16.255], [0.674, 7.047, 22.374], [9.43, 5.439, 19.738], [7.666, 3.233, 23.892], [7.784, 4.224, 19.949], [9.375, 6.866, 18.331], [0.638, 1.521, 20.253], [8.712, 6.962, 15.545], [9.417, 4.383, 23.469], [0.679, 9.51, 20.052], [5.98, 5.347, 19.741], [2.413, 0.387, 21.884], [9.486, 0.263, 19.757], [6.068, 3.987, 18.18], [7.697, 2.727, 18.479], [2.416, 4.382, 23.469], [2.306, 0.285, 19.682], [5.918, 2.915, 22.074], [0.555, 8.161, 18.515], [4.167, 5.674, 23.835], [0.664, 1.797, 22.367], [4.18, 8.482, 23.896], [7.735, 8.15, 18.716], [0.609, 6.783, 20.233], [5.919, 4.384, 23.463], [7.674, 8.483, 23.893], [5.925, 8.167, 22.072], [4.426, 7.896, 18.478], [3.921, 2.966, 16.531], [9.417, 5.643, 21.888], [2.33, 5.518, 19.703], [9.251, 4.288, 17.779], [9.427, 9.635, 23.465], [9.428, 8.165, 22.08], [5.364, 6.083, 14.649], [4.226, 1.522, 20.214], [8.097, 0.206, 15.756], [0.679, 8.48, 23.901], [5.079, 1.544, 11.931], [4.4, 2.743, 18.426], [0.733, 3.005, 18.051], [7.67, 1.799, 22.363], [5.927, 9.632, 23.464], [7.691, 6.777, 20.278], [6.025, 9.202, 18.275], [5.922, 0.39, 21.882], [7.665, 5.675, 23.841], [7.674, 7.05, 22.368], [4.171, 0.423, 23.837], [2.415, 2.911, 22.084], [9.423, 0.39, 21.877], [2.41, 5.639, 21.886], [1.852, 9.696, 17.828], [6.019, 0.631, 14.266], [4.31, 6.775, 20.203], [0.087, 8.284, 11.195], [0.668, 5.672, 23.846], [2.426, 9.632, 23.469], [7.731, 1.541, 20.18], [9.416, 2.917, 22.075], [3.088, 8.613, 14.754], [1.909, 4.872, 17.621], [6.486, 5.999, 12.292], [0.354, 9.986, 15.084], [6.134, 6.719, 18.298], [9.863, 0.458, 11.32], [2.433, 7.16, 18.545], [9.684, 8.044, 14.188], [9.253, 1.82, 15.034], [6.054, 8.896, 15.588], [2.317, 6.249, 16.387], [7.974, 9.112, 13.729], [1.906, 9.578, 15.861], [6.007, 1.46, 18.283], [4.756, 7.889, 14.784], [8.15, 4.906, 16.01], [3.974, 2.163, 10.431], [6.21, 3.682, 13.781], [5.36, 8.273, 13.044], [9.575, 1.748, 18.222], [3.959, 7.108, 16.601], [2.405, 1.968, 18.459], [5.202, 2.108, 13.694], [2.884, 0.592, 15.849]]}, "structure_after_r2SCAN": {"cell_angstrom": [10.5, 10.5, 29.0], "elements": "Si O Si O O O O O O Si O O Si O O O Si O O O Si O O O Si O O O O O Si O Si Si Si Si Si Si O O O O O Si Si O O O Si O O Si O Si Si O O Si O Si O O O O Si O O O O O Si O O O O Hf O O O O Hf O O Hf O Hf Hf O O O O O Hf O Hf O Hf O Hf Hf Hf O Hf O Hf O Hf O Hf O O Hf O O Hf O Hf O O O O O O Hf Hf Hf Hf O O O O Hf O O O O O O O O O Hf O O O O O O O O O Po Po O Ti O Ti O Ti Po Po O O O O O Ti O", "tags": "110101100111101110000000111110101111000111001001001010011001101110010001122221121222121211112112111212122211222112112211121112211222222211112212111111111111111111111111", "positions_angstrom": [[9.098, 1.747, 11.444], [8.589, 1.6, 12.985], [9.562, 9.841, 6.386], [9.474, 6.386, 12.418], [8.583, 8.67, 5.778], [10.048, 3.063, 11.43], [1.589, 7.124, 16.112], [3.155, 3.699, 7.941], [9.185, 4.072, 5.682], [2.988, 5.011, 12.822], [3.791, 0.325, 9.717], [1.25, 10.141, 9.572], [8.196, 8.031, 9.394], [2.905, 9.26, 7.674], [4.467, 4.459, 12.356], [5.626, 3.113, 9.765], [2.755, 9.642, 9.254], [1.441, 1.63, 7.377], [7.373, 2.01, 5.861], [2.531, 6.176, 7.391], [7.741, 3.559, 6.312], [5.068, 5.57, 7.671], [2.299, 7.861, 5.451], [6.284, 1.317, 8.132], [3.213, 1.775, 15.221], [1.429, 3.013, 9.712], [9.235, 9.259, 9.312], [2.819, 5.148, 14.406], [10.021, 8.891, 17.814], [8.574, 0.166, 7.403], [6.297, 7.242, 11.537], [7.752, 3.458, 7.968], [3.494, 6.896, 10.655], [6.975, 2.488, 9.07], [5.953, 4.837, 13.002], [7.468, 9.673, 14.639], [7.122, 0.737, 6.876], [2.515, 6.272, 5.774], [0.587, 4.054, 7.397], [1.764, 2.264, 15.771], [3.684, 2.073, 13.659], [3.26, 5.552, 9.756], [2.121, 0.061, 5.473], [1.067, 1.28, 5.808], [10.054, 6.647, 10.952], [4.037, 5.784, 5.297], [10.129, 0.573, 5.474], [2.884, 8.265, 10.09], [3.575, 5.255, 8.226], [0.416, 9.106, 6.898], [9.974, 3.881, 14.495], [7.108, 8.424, 6.477], [0.54, 5.422, 10.532], [5.492, 5.781, 6.111], [1.964, 9.177, 6.348], [7.325, 8.187, 10.733], [5.069, 7.079, 10.515], [1.657, 3.068, 8.113], [7.347, 8.009, 8.037], [0.829, 3.9, 10.965], [9.061, 6.685, 9.655], [6.373, 9.893, 6.318], [2.863, 6.482, 12.094], [1.967, 3.938, 12.121], [10.43, 9.616, 10.325], [0.985, 2.749, 5.099], [1.237, 5.369, 5.226], [7.993, 1.974, 10.242], [6.233, 7.219, 5.845], [6.572, 4.59, 5.785], [0.334, 4.105, 5.796], [1.297, 3.795, 19.389], [4.677, 3.849, 19.213], [3.085, 7.696, 21.654], [1.322, 2.762, 23.47], [4.834, 6.582, 21.941], [6.58, 5.175, 21.455], [8.365, 9.071, 19.716], [4.648, 9.093, 19.292], [8.338, -0.045, 23.406], [6.536, -0.336, 19.359], [4.83, 2.766, 23.468], [1.328, -0.047, 23.412], [4.828, 1.331, 21.943], [8.25, 2.452, 15.892], [1.334, 6.579, 21.948], [10.065, 4.967, 19.362], [8.326, 2.765, 23.465], [8.391, 3.754, 19.555], [10.022, 6.366, 17.929], [1.288, 1.122, 19.719], [9.059, 6.798, 15.412], [10.076, 3.915, 23.043], [1.334, 9.088, 19.66], [6.607, 4.881, 19.33], [3.072, -0.082, 21.458], [10.112, -0.222, 19.327], [6.685, 3.549, 17.74], [8.307, 2.284, 18.09], [3.076, 3.914, 23.043], [2.988, -0.175, 19.261], [6.578, 2.446, 21.648], [1.188, 7.687, 18.17], [4.826, 5.206, 23.409], [1.324, 1.328, 21.941], [4.84, 8.014, 23.469], [8.383, 7.678, 18.277], [1.245, 6.317, 19.822], [6.579, 3.916, 23.037], [8.334, 8.015, 23.467], [6.584, 7.698, 21.646], [5.076, 7.454, 18.106], [4.614, 2.339, 15.9], [10.077, 5.175, 21.462], [2.993, 5.035, 19.321], [9.908, 3.81, 17.461], [10.087, 9.167, 23.038], [10.087, 7.696, 21.654], [5.804, 5.757, 14.296], [4.885, 1.079, 19.757], [8.589, -0.095, 15.558], [1.339, 8.011, 23.475], [5.48, 1.287, 11.909], [5.035, 2.278, 17.934], [1.332, 2.461, 17.829], [8.329, 1.331, 21.937], [6.587, 9.164, 23.038], [8.339, 6.313, 19.845], [6.67, 8.746, 17.91], [6.581, -0.078, 21.455], [8.325, 5.207, 23.415], [8.334, 6.582, 21.942], [4.83, -0.045, 23.411], [3.075, 2.443, 21.658], [10.082, -0.079, 21.451], [3.07, 5.17, 21.459], [2.518, 9.235, 17.444], [6.417, 0.338, 14.178], [4.96, 6.294, 19.788], [0.217, 8.189, 11.099], [1.328, 5.204, 23.42], [3.085, 9.164, 23.043], [8.354, 1.066, 19.754], [10.076, 2.449, 21.649], [3.526, 8.167, 14.446], [2.609, 4.376, 17.296], [6.767, 5.701, 11.88], [0.774, 9.51, 14.78], [6.775, 6.252, 17.876], [9.954, 0.38, 11.21], [3.07, 6.694, 18.176], [10.043, 7.787, 13.97], [9.667, 1.526, 14.77], [6.536, 8.554, 15.35], [2.893, 5.843, 16.154], [8.413, 8.936, 13.486], [2.382, 9.137, 15.516], [6.63, 1.012, 17.843], [5.238, 7.545, 14.54], [8.772, 4.655, 15.815], [4.141, 2.094, 10.748], [6.536, 3.397, 13.459], [5.753, 7.996, 12.83], [10.142, 1.253, 17.764], [4.552, 6.71, 16.268], [3.099, 1.474, 17.975], [5.57, 1.839, 13.719], [3.292, 0.172, 15.319]]}, "run_times": ["melt and quench of 2 cells with the learned potential PET-MAD, 64 runs (168 atoms): 2,137 to 4,847 s each on 4 vCPUs (AMD EPYC, Intel Xeon).", "r²SCAN relaxation, 127 runs (168 atoms): 443 to 2,405 s each on 16 vCPUs (AMD EPYC, Intel Xeon).", "HSE06 single point, 4 runs (168 atoms): 873 to 1,854 s each on 16 vCPUs (AMD EPYC, Intel Xeon)."]}